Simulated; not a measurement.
{"formula": "Mg2Pd3P2", "space_group": "C2/m", "property": "orbital make-up of the electronic states", "method": {"name": "r²SCAN, with Löwdin's projections of the states", "program": "our DFT code", "known_error": "In our tests on 61 crystals, our DFT code and VASP agreed within 0.05 eV on a centre and 1 point on a share nine times in ten, but another choice of orbitals often changes a share by 10 to 60% of itself, and typically moves a centre by 0.1 eV, or by 0.3 for an early metal's d and 0.7 for a metal's p."}, "notes": ["Our DFT code projects the states on free atoms' orbitals, made orthogonal by Löwdin's method, and our own script averages over energy, so counts and shares are approximate.", "A shell's centre is the mean energy of the middle 80% of its filled states, over all its element's atoms, and its marks are the means around their 10% and 90% points. Its count includes its share of the bonds, so a formally empty shell has one too.", "Energies are from the Fermi level, and states are counted down to −12 eV, or −17 for P 3p. A shell may have gaps between its marks, so its centre is a mean and needn't be a level. Weight in a distant band can pull a mark far out, and the centre too.", "Densities of states are of both spins, and are converged to about 5%, except beside narrow peaks and in dips. Those at the Fermi level are averaged over about 0.1 eV, so beside a steep edge they take in its tail.", "The rest of the states lies in shells that aren't named, such as most elements' outer s, or in no orbital, as between the atoms. Most metals' empty p shells aren't projected on, so their neighbours' counts and shares take in part of that weight."], "structure": {"cell": {"a": 9.968, "b": 3.676, "c": 6.651, "beta": 114.83}, "sites": [["Mg", "4i", 0.3866, 0, 0.2369], ["Pd", "2a", 0, 0, 0], ["Pd", "4i", 0.1296, 0, 0.4574], ["P", "4i", 0.3385, 0, 0.7968]], "relaxed_in": "r²SCAN", "starting_structure": "a calculated one from the Alexandria database"}, "values": {"filled_shells": {"Pd 4d": {"electrons_per_atom": 9.3, "centre_eV": -3.66, "lower_mark_eV": -5.8, "upper_mark_eV": -1.7}, "P 3p": {"electrons_per_atom": 4.0, "centre_eV": -4.23, "lower_mark_eV": -6.7, "upper_mark_eV": -0.7}}, "states_at_the_fermi_level_per_eV_per_atom": 0.35, "mean_states_per_eV_per_atom_in_ranges_from_the_fermi_level": {"−1.5 to 0 eV": 0.42, "−0.3 to 0 eV": 0.32, "0 to 0.3 eV": 0.34, "0 to 1.5 eV": 0.31}, "shares_at_the_fermi_level_percent": {"P 3p": 43, "Pd 4d": 31, "the rest": 27}, "states_at_the_fermi_level_per_eV_per_atom_of_its_element": {"Pd 4d": 0.25, "P 3p": 0.53}}, "ground_state": {"method": "r²SCAN", "program": "our DFT code", "energy_above_hull_meV_per_atom": 81, "magnetic_order": "none"}, "notes_on_the_results": {"notes": ["Within 1.5 eV of the Fermi level the density of states, per eV and atom and averaged over about 0.1 eV, is highest (0.61) at the lower end of that range. Within 1.5 eV of the Fermi level it is lowest (0.22) at +0.75 eV."]}, "run_times": {"this_property": ["Our DFT code, r²SCAN single point with density of states (7 atoms, 600 k-points, 3,971-point k-mesh for the density of states): 46 s on 16 vCPUs (Intel Xeon)."]}}